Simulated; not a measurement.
{"formula": "K3TiCl7", "space_group": "Cm", "property": "refractive index and optical absorption", "method": {"name": "r²SCAN+rVV10 by independent particles, moved to HSE06's gap, without excitons, local fields, phonons or spin–orbit coupling", "program": "dft", "known_error": "In our tests on 54 crystals with direct gaps over 1.2 eV, it missed the refractive index measured below the gap by 3% on average, while Abbe numbers were about a quarter too high, and absorption near the edge was often only half the measured."}, "notes": ["The onsets share the error of HSE06's gap. We have no test on such crystals, and in our tests on other compounds of early transition metals HSE06 was usually wider than the measured gap, mostly an edge of absorption, by 0.4 to 1.0 eV.", "The remaining notes are on the crystal's structure and ground state.", "The gap of a halide in r²SCAN+rVV10 is typically 25 to 35% too narrow, by our tests."], "caution": "The crystal's structure or ground state is in some doubt; see the notes after the results.", "structure": {"cell": {"a": 8.726, "b": 9.302, "c": 8.095, "beta": 108.19}, "sites": [["K", "2a", 0, 0, 0], ["K", "4b", 0.0712, 0.2698, 0.5487], ["Ti", "2a", 0.4858, 0, 0.0618], ["Cl", "2a", 0.3578, 0, 0.2882], ["Cl", "2a", 0.6092, 0, 0.8432], ["Cl", "2a", 0.8869, 0, 0.6052], ["Cl", "4b", 0.1582, 0.3203, 0.2099], ["Cl", "4b", 0.3046, 0.175, 0.9063]], "relaxed_in": "r²SCAN+rVV10", "starting_structure": "a calculated one from the Alexandria database"}, "values": {"refractive_index_at_long_wavelengths": 1.79, "electronic_permittivity": 3.21, "refractive_index_at_589_nm": 1.87, "refractive_index_at_589_nm_by_polarisation": {"at 19° from c": 1.84, "along b": 1.89, "at 38° from a": 1.9}, "birefringence_at_long_wavelengths": 0.037, "birefringence_at_589_nm": 0.061, "abbe_number": 11, "onset_of_direct_absorption_at_1_per_μm_eV": 3.2, "onset_above_band_gap_eV": 0.02, "onset_of_direct_absorption_at_10_per_μm_eV": 3.36, "direct_absorption_at_589_nm_per_μm": 0, "efficiency_of_an_ideal_solar_cell_0.5_μm_thick_by_direct_absorption_percent": 2.8}, "ground_state": {"method": "r²SCAN+rVV10", "program": "dft", "energy_above_hull_meV_per_atom": 76, "magnetic_order": "none"}, "notes_on_the_results": {"notes": ["Every transition is moved up by 1.02 eV, which makes the least direct gap 3.19 eV, as in HSE06. That is also its band gap, to within 0.02 eV.", "The transition across r²SCAN+rVV10's least direct gap, at Γ, is weak: its Kane energy 2|p|²/m is 0.08 eV, as a mean over polarisations. No transition at that point up to 3.0 eV higher has a mean Kane energy of 1 eV.", "The polarisations' onsets lie close together: their spread, from where one reaches 1 per μm to where all do, is 0.06 eV.", "Up to 10 eV, the mean ε₂, smoothed by 0.1 eV, has 5 peaks, of which the lowest in energy and the most prominent are 2.3 at 3.5 eV, 3.4 at 4.6 eV, 2.1 at 6.2 eV and 3.2 at 7.6 eV.", "Sunlight (AM1.5G) offers 1.1 mA/cm² above the band gap of 3.18 eV, of which a film 500 nm thick on a mirror, with no reflection at its front, absorbs 1.1. With only the radiative loss of a perfect absorber with that gap, a film's efficiency would be 2.8%.", "The remaining notes are on the crystal's structure and ground state.", "The crystal's relaxation moved far from the starting structure."]}, "run_times": {"this_property": ["HSE06 single point with band energies (11 atoms, 45 k-points, bands at 7 k-points): 37 s on 16 vCPUs (Intel Xeon).", "r²SCAN+rVV10 single point with independent-particle optics (11 atoms, 63 k-points, 105 bands, k·p interpolation between the k-points): 67 s on 4 vCPUs (Intel Xeon).", "r²SCAN+rVV10 single point with independent-particle optics (11 atoms, 63 k-points, 1 k-point for the optics, 26 empty bands): 50 s on 4 vCPUs (Intel Xeon).", "Together these used 18 vCPU-minutes."]}}